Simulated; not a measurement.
{"formula": "TiNiSb", "space_group": "F-43m", "property": "relaxed structure and ground state", "method": {"name": "revTPSS", "program": "VASP 6.6.1", "in_general": "The crystal is relaxed with density functional theory in VASP, a plane-wave PAW code, using revTPSS, a meta-GGA functional, with spin. DFT starts from a learned potential's guess (PET-MAD or PET-OMat) where that lies near the starting structure, and from the starting structure too where the guess goes far. A few collinear magnetic orders are tried wherever a moment survives, and the relaxation keeps the starting symmetry unless such an order lowers it. All this is at 0 K, for perfectly ordered crystals, without zero-point energy, spin–orbit coupling, a Hubbard U or long-range dispersion forces. VASP gives the energies, forces and stresses, and our own optimiser moves the atoms and the cell, with the stress corrected for the finite cutoff.", "caveats": ["In our tests this functional took one or more elements, which it isn't run on, to energies that seem too low by over 0.1 eV per atom. A compound could do the same."]}, "values": {"volume_Å3_per_atom": 16.88, "density_g_per_cm3": 7.49, "formation_energy_eV_per_atom": -0.52, "band_gap_eV": 0.0, "magnetic_order": "none"}, "structure": {"cell": {"a": 5.873}, "sites": [["Ti", "4a", 0, 0, 0], ["Ni", "4c", 0.25, 0.25, 0.25], ["Sb", "4b", 0.5, 0.5, 0.5]], "relaxed_in": "revTPSS", "starting_structure": "a measured one from the Crystallography Open Database", "before_relaxation": {"space_group": "F-43m", "cell": {"a": 5.878}, "sites": [["Ti", "4a", 0, 0, 0], ["Ni", "4c", 0.25, 0.25, 0.25], ["Sb", "4b", 0.5, 0.5, 0.5]]}}, "measured": ["Measured at an unlisted temperature: a = 5.878 Å (Acta Physica Polonica, A 44, 147, 1973; COD 1539550). The relaxed volume is 0.2% smaller."], "notes_on_the_results": {"notes": ["Relaxed TiNiSb: space group F-43m, 3 atoms in the primitive cell, 16.88 Å³ per atom, 7.49 g/cm³", "Neighbours: Ti has 4 Ni at 2.54 Å and 6 Sb at 2.94 Å. Ni has 4 Sb at 2.54 Å and 4 Ti at 2.54 Å. Sb has 4 Ni at 2.54 Å and 6 Ti at 2.94 Å.", "Formation energy: −0.520 eV per atom, from ω-Ti (space group P6/mmm; revTPSS puts this form 11 meV per atom lower than hcp Ti), ferromagnetic fcc Ni (space group Fm-3m) and rhombohedral Sb (space group R-3m).", "Magnetism: no moments. No lower state came from starting with parallel or opposed spins.", "Band gap (revTPSS): none, so it is a metal. The density of states at the Fermi level, averaged over about 0.1 eV, is 0.93 per eV per atom."]}, "run_times": {"this_calculation": ["VASP, revTPSS single point, 7 runs (light settings): from 30 s (3 atoms, 8×8×8 k-mesh) to 11 min (3 atoms, 5×5×5 k-mesh, spin-polarised) on 4 vCPUs, summing to 36 min.", "The learned potential PET-OMat, finite-difference Hessian to precondition DFT's relaxation, 2 runs (3 atoms): 10 to 17 s each on 4 vCPUs (AMD EPYC).", "VASP, revTPSS relaxation, 2 runs (3 atoms, 3 steps): 2.5 min (7×7×7 k-mesh) and 6.6 min (13×13×13 k-mesh) on 4 vCPUs (AMD EPYC).", "VASP, revTPSS single point with band energies (3 atoms, 1,024 k-points, bands at 96 k-points): 4.6 min on 4 vCPUs (AMD EPYC).", "Together these used 3.3 vCPU-hours."]}}